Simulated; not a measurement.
{"series": "A molecule breaks one of a surface atom's bonds (the etchant: X₂; the proton's relay: none; the surface: Si(100)-(2×1), with one X on each dimer atom; the site: 1; the bond: to *SiX (a dimer bond); the atom's end groups: X; the atom's bonds to the solid: 3; the O atoms in its back bonds: 2)", "what_changes": "the halogen X", "about": "These values are gathered from the members' own records, and the series may have further members that aren't given here. A pair of members is compared in the methods that have both. The methods disagree on it if two put it in opposite orders, each by more than any stated margin, and it's otherwise too close to tell if one is within that margin. Signs are counted likewise. A percentage is null where the mean size is within the margin. Agreement between methods doesn't show that they're right.", "quantities": [{"quantity": "the reaction energy, in eV", "methods_and_checks": [{"for": ["F"], "about": "Plane-wave PAW DFT on slabs in VASP 6.6.1, with no zero-point terms. A learned potential proposed the structures, r²SCAN+rVV10 converged them, and any other method is a single point on those. Where 17 saddles from the same search were set against experiments, mostly for small molecules on silicon and metals, r²SCAN+rVV10's energy from the gas was off by 0.38 eV on average (70% of their mean size), and too low in 16. Against seven measured activation energies of eliminations from silanes, halodisilanes and germanes in the gas, r²SCAN+rVV10 with zero-point terms was off by 0.18 eV on average (8%), and missed our mark on the changes between like reactions (0.28 eV off, or about 100% of their mean size). On those molecules ωB97M-V (7%) and CCSD(T) (5%) met our marks. The highest step of one atom's removal didn't predict the measured activation energies of eight whole etches of Si and SiO₂, and missed our mark. Three of those, all by halogens or their atoms, had a stage for which no path to a stable product was found, and the other five were off by 0.8 eV on average (about 80%). These checks, and any counts of repeated searches, are from calculations in our DFT code, another code. The quickest 26 of 28 steps that were searched afresh in both codes had the same sort of outcome, though in one a search found only a part of the path. Their r²SCAN+rVV10 barriers and other energies differed by a mean 0.018 eV (under 2%), and by at most 0.05 eV but for two reaction energies (0.13 and 0.28 eV), whose searches probably found different products. The other 2 weren't compared. RPBE has no dispersion term, so can put a state that dispersion binds, as it does a large adsorbed molecule, far too high. The methods' agreement is therefore also counted without it."}, {"for": ["Cl"], "about": "Plane-wave PAW DFT on slabs in VASP 6.6.1, with no zero-point terms. A learned potential proposed the structures, r²SCAN+rVV10 converged them, and any other method is a single point on those. Where 17 saddles from the same search were set against experiments, mostly for small molecules on silicon and metals, r²SCAN+rVV10's energy from the gas was off by 0.38 eV on average (70% of their mean size), and too low in 16. Against seven measured activation energies of eliminations from silanes, halodisilanes and germanes in the gas, r²SCAN+rVV10 with zero-point terms was off by 0.18 eV on average (8%), and missed our mark on the changes between like reactions (0.28 eV off, or about 100% of their mean size). On those molecules ωB97M-V (7%) and CCSD(T) (5%) met our marks. The highest step of one atom's removal didn't predict the measured activation energies of eight whole etches of Si and SiO₂, and missed our mark. Three of those, all by halogens or their atoms, had a stage for which no path to a stable product was found, and the other five were off by 0.8 eV on average (about 80%). These checks, and any counts of repeated searches, are from calculations in our DFT code, another code. The quickest 26 of 28 steps that were searched afresh in both codes had the same sort of outcome, though in one a search found only a part of the path. Their r²SCAN+rVV10 barriers and other energies differed by a mean 0.018 eV (under 2%), and by at most 0.05 eV but for two reaction energies (0.13 and 0.28 eV), whose searches probably found different products. The other 2 weren't compared. RPBE has no dispersion term, so can put a state that dispersion binds, as it does a large adsorbed molecule, far too high. The methods' agreement is therefore also counted without it. A value “on a cluster” is a hybrid's on the slab, corrected to the named method on a cluster that is cut from it, and so isn't independent of that hybrid's."}], "members": [{"member": "F", "note": "Its own record lists a doubt. A search for the etchant's first reaction there has a record of its own.", "r²SCAN+rVV10": -9.03, "HSE06-D3(BJ)": -8.72, "rev-vdW-DF2": -8.46, "RPBE": -7.82}, {"member": "Cl", "note": "Its own record lists a doubt.", "r²SCAN+rVV10": -2.9, "CCSD(T) on a cluster": -2.92, "HSE06-D3(BJ)": -2.78, "rev-vdW-DF2": -2.69, "RPBE": -1.25, "ωB97M-V on a cluster": -3.0}], "agreement": {"margin": 0.03, "all methods but RPBE and CCSD(T) on a cluster and ωB97M-V on a cluster": {"on_each_member's_sign": {"agree": 2, "disagree": 0}, "on_each_pair's_order": {"agree": 1, "disagree": 0}}, "all methods": {"on_each_member's_sign": {"agree": 2, "disagree": 0}, "on_each_pair's_order": {"agree": 1, "disagree": 0}}, "HSE06-D3(BJ) against r²SCAN+rVV10": {"on_each_member's_sign": {"agree": 2, "disagree": 0}, "on_each_pair's_order": {"agree": 1, "disagree": 0}, "mean_difference": 0.215, "mean_absolute_difference_as_percent_of_the_mean_size": 3.6, "mean_absolute_difference_in_changes_between_members_as_percent_of_their_mean_size": 3.1}, "rev-vdW-DF2 against r²SCAN+rVV10": {"on_each_member's_sign": {"agree": 2, "disagree": 0}, "on_each_pair's_order": {"agree": 1, "disagree": 0}, "mean_difference": 0.39, "mean_absolute_difference_as_percent_of_the_mean_size": 6.5, "mean_absolute_difference_in_changes_between_members_as_percent_of_their_mean_size": 5.9}, "RPBE against r²SCAN+rVV10": {"on_each_member's_sign": {"agree": 2, "disagree": 0}, "on_each_pair's_order": {"agree": 1, "disagree": 0}, "mean_difference": 1.43, "mean_absolute_difference_as_percent_of_the_mean_size": 24.0, "mean_absolute_difference_in_changes_between_members_as_percent_of_their_mean_size": 7.2}}}]}